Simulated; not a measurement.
{"formula": "Ni6PdO8", "space_group": "Fm-3m", "property": "band gap", "method": {"name": "HSE06, without phonons or spin–orbit coupling", "program": "dft", "known_error": "In our tests on 44 magnetic insulators of 3d metals, HSE06 missed the measured gap, mostly an edge of absorption, by 0.7 eV on average, and was usually too wide."}, "notes": ["Excitations within a partly filled d shell can absorb light far below this gap.", "The remaining notes are on the crystal's structure and ground state.", "r²SCAN+U can choose the wrong magnetic order, or give one to a crystal that really has none."], "structure": {"cell": {"a": 8.391}, "sites": [["Ni", "24d", 0, 0.25, 0.25], ["Pd", "4a", 0, 0, 0], ["O", "8c", 0.25, 0.25, 0.25], ["O", "24e", 0.2373, 0, 0]], "relaxed_in": "r²SCAN+U (U = 2.4 eV on Ni)", "starting_structure": "a calculated one from the Open Quantum Materials Database"}, "values": {"band_gap_eV": 3.22, "gap_type": "indirect", "valence_top_at": "L", "conduction_bottom_at": "X", "least_direct_gap_eV": 3.59, "least_direct_gap_at": "X", "sizes_of_the_largest_moments_within_atomic_spheres_μB": {"Ni": 1.69}}, "ground_state": {"method": "r²SCAN+U", "program": "dft", "energy_above_hull_meV_per_atom": 1, "band_gap_eV": 2.09, "magnetic_order": "antiferromagnetic"}, "run_times": {"this_property": ["HSE06 single point (15 atoms, 4×4×4 k-mesh, spin-polarised): 25 s on 16 vCPUs (AMD EPYC)."]}}